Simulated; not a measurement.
{"formula": "CrFe2Ni", "space_group": "I-4m2", "property": "magnetic ground state among collinear orders", "method": {"name": "r²SCAN", "program": "dft", "known_error": "On metals of V to Ni other than oxides and halides in our tests, it told rightly whether a magnet has a net moment or is an antiferromagnet in 82 of 96, made strong magnets' net moments 14% too large on average, and gave moments to 13 of 22 that have no magnetic order. Its competing phases and elements may have used any of our builds. Put on one zero, their energies agreed within 0.13 meV per atom in nine of ten, but about one magnetic run in fifty ended in another state."}, "notes": ["The moments are spins alone, and a site's is that within a sphere whose radius is about 0.4 of its atom's shortest bond.", "A label such as Fe1 counts that element's sites, in the structure's order.", "Moments that are too large can reverse the polarisation's sign, as they do in iron.", "r²SCAN puts the magnetic metals Cr, Fe and Co too low in energy beside many of their compounds, so one that has been made can seem unstable, most of all where that element is among its competing phases.", "In our tests r²SCAN made most magnetic metals' net moments too large, a few by over half. A weak moment can be several times too large, and even a large one may not be real."], "caution": "Some of these results are doubtful; see the notes after them.", "structure": {"cell": {"a": 3.555, "c": 7.41}, "sites": [["Cr", "2a", 0, 0, 0], ["Fe", "2b", 0, 0, 0.5], ["Fe", "2c", 0, 0.5, 0.25], ["Ni", "2d", 0, 0.5, 0.75]], "relaxed_in": "r²SCAN", "starting_structure": "a calculated one from the Alexandria database"}, "values": {"magnetic_order": "ferrimagnetic", "kind_of_order_is_decided_in_this_method": true, "net_moment_μB_per_formula_unit": 2.94, "magnetisation_T": 0.73, "site_moments_μB": {"Cr": -2.59, "Fe1": 2.79, "Fe2": 2.72, "Ni": 0.42}, "spin_polarisation_at_fermi_level_percent": -48, "list_of_orders": [{"order": "the ground state's order (spins opposed in all of the Cr–Fe1 pairs at 2.51 Å, all of the Cr–Fe2 pairs at 2.57 Å and none of the Fe1–Fe2 pairs at 2.57 Å)", "energy_meV_per_magnetic_atom": 0}, {"order": "spins opposed in all of the Cr–Fe1 pairs at 2.51 Å, half of the Cr–Fe2 pairs at 2.57 Å and half of the Fe1–Fe2 pairs at 2.57 Å", "energy_meV_per_magnetic_atom": 116}, {"order": "spins opposed in half of the Cr–Fe1 pairs at 2.51 Å, 3/4 of the Cr–Fe2 pairs at 2.57 Å and 1/4 of the Fe1–Fe2 pairs at 2.57 Å", "energy_meV_per_magnetic_atom": 182}]}, "ground_state": {"method": "r²SCAN", "program": "dft", "energy_above_hull_meV_per_atom": 141}, "notes_on_the_results": {"notes": ["By their coarse meshes of k-points, the list's energies can be several meV off.", "The polarisation is averaged over about 0.1 eV, and is negative since it favours the minority spin.", "Another structure of this formula, one from Alexandria in space group I4/mmm, lies 51 meV per atom below the crystal.", "Spins are opposed in all of the Cr–Fe1 pairs at 2.51 Å and in all of the Cr–Fe2 pairs at 2.57 Å.", "This is the lowest state found from 14 collinear starts. The list's distances and energies, per Cr or Fe atom, are from rougher runs with fewer k-points, on the structure relaxed from parallel spins. Some spins of a parallel start turned over by themselves, so there is no relaxed parallel state to compare with. The list leaves out further states, from +215 up."]}}